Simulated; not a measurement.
{"formula": "Zn3InAlO6", "space_group": "R3m", "property": "spontaneous polarisation and its reversal", "method": {"name": "r²SCAN, with a search for a non-polar structure from which the Berry phase could be followed, at 0 K", "program": "The DFT code, with our own scripts for that search", "known_error": "The search can miss a real ferroelectric, as in our tests it did NaNO₂, which reverses by turning its groups."}, "notes": ["The remaining notes are on the crystal's structure and ground state.", "The gap of an oxide of Zn, Cd, In or tetravalent Sn in r²SCAN is often half the real one."], "values": {"spontaneous_polarisation_μC_per_cm2": null, "switching_barrier_upper_bound_meV_per_atom": null, "polar_well_depth_upper_bound_meV_per_atom": null, "ideal_switching_field_upper_bound_MV_per_cm": null}, "structure": {"cell": {"a": 3.249, "c": 41.285}, "sites": [["Zn", "3a", 0, 0, 0], ["Zn", "3a", 0, 0, 0.1222], ["Zn", "3a", 0, 0, 0.5184], ["In", "3a", 0, 0, 0.2592], ["Al", "3a", 0, 0, 0.3944], ["O", "3a", 0, 0, 0.0612], ["O", "3a", 0, 0, 0.1699], ["O", "3a", 0, 0, 0.349], ["O", "3a", 0, 0, 0.44], ["O", "3a", 0, 0, 0.5659], ["O", "3a", 0, 0, 0.9527]], "relaxed_in": "r²SCAN", "starting_structure": "a calculated one, made by putting other elements into a structure from the Materials Project or the Crystallography Open Database and relaxing it with the learned potential PET-OMat"}, "ground_state": {"method": "r²SCAN", "program": "dft", "energy_above_hull_meV_per_atom": 33, "magnetic_order": "none"}, "notes_on_the_results": {"notes": ["No polarisation is given. It would be the change from a non-polar structure that lies halfway between the crystal and a copy with its whole polarisation reversed. No such structure was found in the crystal's own cell that the atoms could reach by moving directly, without colliding. A non-polar structure that leads to no such copy may still lie nearby. Each atom is taken straight to a nearby place of its kind in the reversed copy, so routes on which a group turns far, and most on which layers slide, aren't tried."]}}